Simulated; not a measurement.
{"formula": "Na3NpF8", "space_group": "I4/mmm", "property": "orbital make-up of the electronic states", "method": {"name": "r²SCAN+U (U = 1 eV on Np), with Löwdin's projections of the states", "program": "dft", "known_error": "We haven't tested it with a U on an f shell, and without a U another choice of orbitals often changes a share by 10 to 60% of itself, and typically moves a centre by 0.1 eV, or by 0.3 for an early metal's d and 0.7 for a metal's p."}, "notes": ["The DFT code projects the states on free atoms' orbitals, made orthogonal by Löwdin's method, and our own script averages over energy, so counts and shares are approximate.", "A shell's centre is the mean energy of the middle 80% of its filled states, over all its element's atoms, and its marks are the means around their 10% and 90% points. Its count includes its share of the bonds, so a formally empty shell has one too.", "What a shell has below the lowest energy that is counted, as in the 2s bands of N, O and F, is left out, so its count can be short.", "Energies are from the valence-band top, and states are counted down to −12 eV. A shell may have gaps between its marks, so its centre is a mean and needn't be a level. Weight in a distant band can pull a mark far out, and the centre too.", "The U lowers the filled states of the shell that it acts on and raises the empty ones, so these figures depend on its size.", "In reality the 5f states of Np are much changed by spin–orbit coupling and by correlation, which are left out, so their figures are only a rough guide.", "The shares of the highest filled and the lowest empty state are means over any states that are degenerate with them. Those within 0.3 eV can differ, since a flatter band nearby can outweigh that state.", "The rest of the states lies in shells that aren't named, such as most elements' outer s, or in no orbital, as between the atoms. Most metals' empty p shells aren't projected on, so their neighbours' counts and shares take in part of that weight.", "The d shell of Np is wide enough to take in part of the neighbours' states, so its weight in the filled states can be too high.", "The remaining notes are on the crystal's structure and ground state.", "The ground state's moments on neptunium are the spins alone, without the orbital moments that spin–orbit coupling brings. The real moments on neptunium, and their order, may be quite different, or they may vanish.", "r²SCAN+U can choose the wrong magnetic order, or give one to a crystal that really has none."], "caution": "The crystal's structure or ground state is in some doubt; see the notes after the results.", "structure": {"cell": {"a": 5.398, "c": 10.734}, "sites": [["Na", "2a", 0, 0, 0], ["Na", "4d", 0, 0.5, 0.25], ["Np", "2b", 0, 0, 0.5], ["F", "16m", 0.234, 0.234, 0.3831]], "relaxed_in": "r²SCAN+U (U = 1 eV on Np)", "starting_structure": "a calculated one, made by putting other elements into a structure from the Materials Project or the Crystallography Open Database and relaxing it with the learned potential PET-OMat"}, "values": {"filled_shells": {"Np 6d": {"electrons_per_atom": 1.3, "centre_eV": -3.74, "lower_mark_eV": -4.0, "upper_mark_eV": -3.3}, "Np 5f": {"electrons_per_atom": 3.3, "centre_eV": -1.39, "lower_mark_eV": -3.4, "upper_mark_eV": 0.0}, "F 2p": {"electrons_per_atom": 5.5, "centre_eV": -2.43, "lower_mark_eV": -3.8, "upper_mark_eV": -1.3}}, "shares_within_0.3_eV_of_the_valence_band_top_percent": {"Np 5f": 77, "F 2p": 21, "the rest": 2}, "shares_within_0.3_eV_of_the_conduction_band_bottom_percent": {"Np 5f": 89, "F 2p": 9, "the rest": 1}, "shares_of_the_highest_filled_state_percent": {"Np 5f": 75, "F 2p": 24, "the rest": 1}, "shares_of_the_lowest_empty_state_percent": {"Np 5f": 91, "F 2p": 7, "the rest": 2}, "other_spins_edge_below_the_valence_band_top_eV": 0.93, "other_spins_edge_above_the_conduction_band_bottom_eV": 1.33, "top_and_bottom_have_opposite_spins": false}, "ground_state": {"method": "r²SCAN+U", "program": "dft", "energy_above_hull_meV_per_atom": 0, "magnetic_order": "ferromagnetic", "kind_of_order_is_decided_in_this_method": false}, "notes_on_the_results": {"notes": ["The remaining notes are on the crystal's structure and ground state.", "The magnetic order is undecided, since the lowest states are too close to rank with confidence.", "The gap depends on the order: in r²SCAN+U and on the same k-points, another state, with opposed spins and no net moment, has a gap that is 0.09 eV wider.", "The electrons with a U may settle in several states, and this is the lowest that a search found in this cell."]}, "run_times": {"this_property": ["r²SCAN+U single point with density of states (12 atoms, 5×5×5 k-mesh, 12×12×12 k-mesh for the density of states, spin-polarised): 23 s on 16 vCPUs (Intel Xeon)."]}}